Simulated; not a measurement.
{"material": "amorphous SiO₂/largely crystalline HfO₂ with an oxide layer of 50% La and 50% Pr", "family": "dipole layers between amorphous silica and largely crystalline hafnia", "design": {"dopant": "Pr", "codopant": "La", "share": 50}, "added_cations_1e14_per_cm2": {"La": 3.63, "Pr": 3.63}, "method": "Learned potentials made this structure. NEP89 quenched the two films, and PET-MAD relaxed them, and then, with every mass set to 25 u, melted the middle of the stack at 5000 K, held it at 3200 K for 4.5 ps, cooled it to 1400 K in 9 ps and then to 100 K, and relaxed it. r²SCAN in our DFT code at 500 eV (PAW, Γ point, dipole correction) then relaxed it for up to 12 steps, towards 0.12 eV/Å. Atoms tagged 0 stayed where the potentials put them, and those tagged 2 moved as one body. The undoped stacks' and crystalline oxides' values were calculated beforehand in our DFT code, with the same PAW files. A threshold shift is the vacuum step of a blank, which is the same stack with a layer of HfO₂, less this stack's. The learned potential is poor for open 4f shells, so it melted La in place of Pr, and only the DFT relaxation tells the two apart. There Pr is trivalent, with its 4f electrons held in the core, so their levels are left out of the gap.", "check_against_measurements": "This method missed its check: for six elements, differences between mean shifts were 0.32 V off, where 0.25 was allowed and predicting no change gives 0.44. That supports a large change's direction, and not its size. The other quantities are unchecked. No measured shift was compared for Pr.", "limits": "There is no silicon channel, gate metal or fixed charge, and the layer was put at the interface by hand. The potentials have no explicit long-range electrostatics. PET-MAD's energies favour large dipoles more than r²SCAN's do, so it probably exaggerates differences between layers. The slab's free faces can set its gap. The melt's height is fixed by an assumed volume for each oxide, which the added thickness mostly repeats.", "note": "This is one small glass. Its step scatters from glass to glass by 0.6 to 1.2 V, depending on the layer, so only the mean of many is a prediction. A state's shares are as our DFT code divides it among the atoms, and another division would give other shares.", "caution": "Some of these results are doubtful; see the notes after them.", "zero_of_the_shifts": "The blank only adds HfO₂ to HfO₂, which should shift nothing, yet its vacuum step lies 0.26 ± 0.05 V from that of the stack with no layer, for an unknown cause. So the zero of these shifts is unsure by about that much, and those from the blank were mostly more negative than the measured ones.", "threshold_shift_of_all_cells_V": {"mean": -0.665, "standard_error": 0.074, "cells": 126, "mean_from_the_stack_with_no_layer": -0.4}, "r2SCAN": {"vacuum_step_hafnia_less_silica_eV": -0.117, "slab_gap_eV": 3.326, "highest_filled_state_shares": {"Si": 0.0, "O": 0.96, "Hf": 0.04, "Pr": 0.0, "La": 0.0}, "lowest_empty_state_shares": {"Si": 0.05, "O": 0.43, "Hf": 0.0, "Pr": 0.31, "La": 0.21}, "threshold_shift_V": -1.484, "largest_force_left_eV_per_angstrom": 0.476, "dopants": {"La": {"effective_coordination_number": 4.93, "oxygen_bond_angstrom": 2.412, "share_of_its_oxygens_on_Si": 0.67, "share_of_its_oxygens_on_Hf": 0.33}, "Pr": {"effective_coordination_number": 5.34, "oxygen_bond_angstrom": 2.408, "share_of_its_oxygens_on_Si": 0.65, "share_of_its_oxygens_on_Hf": 0.39}}, "Si_O_Si_bridges": 38, "oxygens_on_one_Si": 20, "O_O_bonds": 0}, "structure_from_the_learned_potentials": {"cell_angstrom": [10.5, 10.5, 29.0], "elements": "Si Si Si Si O Si O O O O O O O O Si O Si O O O O Si Si O Si O Si Si O Si O Si O O Si O O Si Si O Si O O O Si O Si O O O O O O O O Si O O O Si O O O O O O Si O O O Si O O O O Hf Hf Hf O O Hf O Hf O Hf O O Hf O O Hf Hf O O Hf Hf O O Hf Hf O O O O Hf O O Hf O Hf O O Hf O O O O O O O Hf O O O O Hf Hf O O O O O Hf Hf O O O O O O O O Hf Hf Pr La Pr O La O O La O O O Pr O O Pr O O La O O", "tags": "10110101010010101001100110010000001010010001110011011111001011010101111012222222211112211112212111111122111221212121221211121121221112221212222211111111111111111111", "positions_angstrom": [[0.888, 10.25, 14.94], [0.029, 0.477, 6.013], [4.206, 2.046, 11.746], [1.973, 2.17, 9.769], [0.359, 4.674, 5.374], [9.416, 2.49, 10.802], [9.82, 3.483, 7.396], [8.652, 1.125, 11.399], [0.684, 6.24, 7.583], [4.644, 1.572, 16.198], [0.181, 1.954, 5.361], [3.672, 9.9, 7.665], [10.344, 7.514, 9.746], [10.15, 7.222, 5.385], [4.361, 3.758, 9.319], [7.643, 7.976, 5.462], [10.315, 6.098, 8.974], [6.54, 6.491, 7.261], [8.519, 3.264, 5.093], [5.086, 7.419, 11.946], [9.936, 6.465, 12.07], [5.299, 6.483, 8.272], [2.772, 0.63, 7.064], [0.698, 10.419, 16.562], [8.303, 10.042, 10.981], [7.267, 3.893, 7.315], [9.726, 9.904, 8.534], [0.123, 5.002, 11.741], [4.418, 3.445, 7.764], [9.18, 8.419, 5.889], [9.658, 9.838, 5.213], [4.358, 3.107, 6.194], [4.987, 6.878, 5.182], [2.139, 1.494, 8.292], [4.812, 5.948, 15.719], [1.559, 10.446, 6.221], [4.918, 0.89, 12.592], [0.732, 6.16, 5.953], [6.57, 6.749, 5.672], [4.144, 9.448, 10.713], [3.713, 6.039, 5.845], [9.44, 8.628, 7.508], [3.912, 6.239, 7.449], [5.031, 2.822, 10.48], [5.446, 8.496, 10.805], [1.466, 4.909, 12.596], [8.556, 4.02, 8.27], [9.779, 0.637, 7.457], [6.808, 9.404, 11.307], [4.016, 5.616, 14.306], [2.232, 6.563, 5.452], [0.413, 2.199, 10.206], [5.063, 5.251, 9.433], [9.39, 9.058, 11.703], [8.474, 3.122, 9.617], [10.479, 7.862, 11.38], [7.074, 5.351, 5.022], [8.817, 5.601, 8.593], [9.637, 3.67, 11.934], [9.993, 3.36, 5.784], [0.423, 5.069, 10.088], [2.838, 1.438, 10.965], [3.708, 4.437, 5.497], [0.602, 9.906, 9.329], [3.584, 1.677, 6.105], [6.154, 2.958, 18.012], [7.146, 3.866, 5.69], [2.752, 3.667, 9.701], [5.455, 7.768, 9.273], [8.374, 10.018, 9.385], [6.057, 1.721, 16.917], [5.812, 2.971, 5.46], [4.432, 4.528, 16.507], [0.697, 6.644, 23.925], [7.7, 6.644, 23.918], [4.2, 0.025, 22.448], [5.949, 2.69, 23.548], [7.699, 0.027, 22.449], [5.949, 4.16, 22.155], [9.452, 6.689, 21.962], [9.448, 2.689, 23.555], [4.077, 5.58, 20.28], [8.069, 7.204, 16.518], [9.4, 3.247, 18.279], [0.667, 9.622, 18.523], [5.951, 6.688, 21.962], [9.45, 4.161, 22.164], [4.182, 4.353, 18.581], [6.158, 0.481, 18.06], [1.838, 8.055, 17.828], [7.725, 9.526, 18.577], [7.7, 5.275, 22.445], [7.695, 3.837, 23.975], [0.524, 5.509, 20.018], [0.7, 5.277, 22.451], [7.662, 4.336, 18.794], [2.482, 0.104, 18.467], [2.42, 5.495, 18.241], [0.914, 4.054, 18.4], [2.611, 1.534, 19.814], [6.252, 8.18, 18.105], [1.521, 8.782, 14.608], [2.446, 1.441, 21.965], [2.448, 9.413, 22.164], [9.481, 1.752, 19.896], [0.802, 2.73, 19.928], [5.957, 5.477, 18.56], [0.697, 0.027, 22.451], [5.951, 1.437, 21.965], [5.818, 7.065, 19.819], [2.446, 6.692, 21.967], [2.072, 0.808, 14.448], [4.199, 5.276, 22.446], [0.865, 3.714, 16.35], [4.201, 6.642, 23.921], [6.422, 6.286, 15.703], [9.448, 9.412, 22.159], [4.2, 3.835, 23.973], [0.655, 8.105, 20.065], [5.95, 9.41, 22.158], [5.944, 1.586, 19.925], [7.658, 0.26, 20.277], [7.673, 8.092, 20.114], [0.699, 1.395, 23.926], [9.351, 0.518, 18.287], [9.409, 6.968, 19.829], [2.449, 2.689, 23.551], [9.38, 8.368, 18.194], [7.698, 9.086, 23.976], [0.696, 9.087, 23.976], [0.617, 0.285, 20.282], [8.768, 5.906, 18.048], [2.333, 6.961, 19.71], [2.448, 7.94, 23.552], [4.2, 9.084, 23.975], [0.7, 3.837, 23.978], [7.829, 5.513, 20.382], [7.7, 1.394, 23.924], [4.322, 0.362, 20.354], [4.198, 1.393, 23.92], [2.449, 4.162, 22.162], [9.449, 1.44, 21.968], [5.95, 7.938, 23.548], [9.448, 7.938, 23.548], [3.045, 2.919, 15.183], [3.644, 5.482, 12.143], [6.895, 10.2, 14.366], [9.679, 6.916, 15.538], [9.7, 1.824, 16.182], [4.956, 9.456, 14.806], [3.91, 7.141, 16.344], [3.38, 9.592, 13.102], [2.636, 2.93, 18.201], [7.674, 2.804, 20.147], [1.545, 8.179, 11.608], [4.156, 9.216, 17.321], [3.809, 3.225, 12.794], [7.3, 1.643, 15.883], [2.506, 8.758, 9.225], [4.36, 2.855, 19.966], [9.94, 0.298, 14.424], [1.396, 6.794, 15.88], [7.732, 9.188, 16.255], [4.056, 8.025, 19.55]]}, "structure_after_r2SCAN": {"cell_angstrom": [10.5, 10.5, 29.0], "elements": "Si Si Si Si O Si O O O O O O O O Si O Si O O O O Si Si O Si O Si Si O Si O Si O O Si O O Si Si O Si O O O Si O Si O O O O O O O O Si O O O Si O O O O O O Si O O O Si O O O O Hf Hf Hf O O Hf O Hf O Hf O O Hf O O Hf Hf O O Hf Hf O O Hf Hf O O O O Hf O O Hf O Hf O O Hf O O O O O O O Hf O O O O Hf Hf O O O O O Hf Hf O O O O O O O O Hf Hf Pr La Pr O La O O La O O O Pr O O Pr O O La O O", "tags": "10110101010010101001100110010000001010010001110011011111001011010101111012222222211112211112212111111122111221212121221211121121221112221212222211111111111111111111", "positions_angstrom": [[-0.219, 10.469, 14.355], [0.029, 0.477, 6.013], [4.062, 2.26, 11.725], [1.904, 2.242, 9.712], [0.359, 4.674, 5.374], [9.346, 2.493, 10.734], [9.82, 3.483, 7.396], [8.627, 1.135, 11.285], [0.684, 6.24, 7.583], [3.514, 1.845, 15.661], [0.181, 1.954, 5.361], [3.672, 9.9, 7.665], [10.264, 7.509, 9.708], [10.15, 7.222, 5.385], [4.314, 3.806, 9.295], [7.643, 7.976, 5.462], [10.312, 6.086, 8.978], [6.54, 6.491, 7.261], [8.519, 3.264, 5.093], [5.377, 7.152, 11.759], [9.856, 6.46, 12.064], [5.299, 6.483, 8.272], [2.772, 0.63, 7.064], [-0.398, 10.68, 15.967], [8.284, 10.045, 10.976], [7.267, 3.893, 7.315], [9.726, 9.904, 8.534], [0.007, 4.978, 11.774], [4.418, 3.445, 7.764], [9.18, 8.419, 5.889], [9.658, 9.838, 5.213], [4.358, 3.107, 6.194], [4.987, 6.878, 5.182], [2.139, 1.494, 8.292], [3.984, 6.405, 15.376], [1.559, 10.446, 6.221], [4.704, 1.05, 12.509], [0.732, 6.16, 5.953], [6.57, 6.749, 5.672], [4.046, 9.232, 10.846], [3.713, 6.039, 5.845], [9.44, 8.628, 7.508], [3.912, 6.239, 7.449], [4.951, 2.875, 10.453], [5.449, 8.409, 10.799], [1.213, 4.766, 12.802], [8.556, 4.02, 8.27], [9.779, 0.637, 7.457], [6.749, 9.453, 11.29], [3.247, 6.656, 13.904], [2.232, 6.563, 5.452], [0.338, 2.26, 10.108], [5.038, 5.28, 9.413], [9.406, 9.06, 11.626], [8.386, 3.112, 9.574], [10.422, 7.82, 11.332], [7.074, 5.351, 5.022], [8.817, 5.601, 8.593], [9.488, 3.682, 11.853], [9.993, 3.36, 5.784], [0.442, 5.111, 10.142], [2.708, 1.557, 10.968], [3.708, 4.437, 5.497], [0.63, 9.871, 9.294], [3.584, 1.677, 6.105], [5.103, 3.274, 17.309], [7.146, 3.866, 5.69], [2.687, 3.732, 9.612], [5.383, 7.829, 9.189], [8.368, 9.985, 9.376], [4.973, 1.986, 16.283], [5.812, 2.971, 5.46], [3.344, 4.9, 15.804], [-0.404, 6.931, 23.311], [6.599, 6.931, 23.304], [3.099, 0.312, 21.833], [4.848, 2.977, 22.934], [6.598, 0.314, 21.835], [4.848, 4.447, 21.541], [8.351, 6.976, 21.348], [8.348, 2.976, 22.94], [2.95, 5.855, 19.635], [7.376, 7.413, 15.994], [8.283, 3.463, 17.668], [-0.396, 9.906, 17.95], [4.85, 6.975, 21.348], [8.349, 4.448, 21.549], [3.076, 4.694, 17.919], [5.107, 0.785, 17.455], [0.856, 8.411, 17.265], [6.668, 9.767, 17.996], [6.599, 5.562, 21.83], [6.594, 4.124, 23.361], [-0.536, 5.768, 19.479], [-0.401, 5.564, 21.836], [6.568, 4.611, 18.183], [1.347, 0.491, 17.872], [1.257, 5.806, 17.587], [-0.235, 4.354, 17.794], [1.538, 1.897, 19.205], [5.082, 8.598, 17.68], [0.633, 9.097, 14.065], [1.345, 1.728, 21.351], [1.347, 9.7, 21.55], [8.375, 2.009, 19.292], [-0.295, 3.011, 19.285], [4.875, 5.774, 17.966], [-0.404, 0.314, 21.836], [4.85, 1.724, 21.35], [4.732, 7.366, 19.241], [1.345, 6.978, 21.352], [0.833, 1.168, 13.848], [3.098, 5.563, 21.832], [-0.267, 3.872, 15.757], [3.1, 6.929, 23.306], [5.616, 6.527, 15.337], [8.348, 9.699, 21.544], [3.099, 4.122, 23.359], [-0.402, 8.387, 19.486], [4.849, 9.696, 21.544], [4.862, 1.877, 19.305], [6.576, 0.557, 19.672], [6.647, 8.351, 19.53], [-0.402, 1.682, 23.311], [8.286, 0.759, 17.696], [8.37, 7.217, 19.266], [1.348, 2.976, 22.936], [8.359, 8.573, 17.636], [6.597, 9.373, 23.361], [-0.405, 9.374, 23.362], [-0.51, 0.564, 19.694], [7.87, 6.071, 17.497], [1.272, 7.265, 19.118], [1.347, 8.227, 22.938], [3.099, 9.371, 23.36], [-0.401, 4.124, 23.364], [6.727, 5.792, 19.767], [6.599, 1.682, 23.31], [3.231, 0.679, 19.715], [3.098, 1.68, 23.305], [1.348, 4.449, 21.547], [8.348, 1.727, 21.354], [4.849, 8.225, 22.934], [8.347, 8.226, 22.934], [1.837, 3.181, 14.728], [3.444, 5.739, 11.975], [6.153, 10.331, 13.894], [8.961, 7.164, 15.014], [8.615, 2.072, 15.652], [3.994, 9.675, 14.509], [3.101, 7.41, 16.281], [2.628, 9.978, 12.882], [1.538, 3.28, 17.558], [6.562, 3.103, 19.534], [1.527, 7.998, 11.503], [3.127, 9.628, 16.932], [3.617, 3.489, 12.667], [6.229, 1.848, 15.267], [2.532, 8.697, 9.171], [3.3, 3.176, 19.279], [8.732, 0.274, 13.878], [0.74, 7.07, 15.3], [6.79, 9.37, 15.855], [2.959, 8.358, 19.15]]}, "notes_on_the_results": {"known_limit": "Where our DFT code holds a lanthanide's 4f shell in the core, it uses pslibrary's PAW files with an added f projector. That projector was set by agreement with VASP, so a repeat in VASP isn't wholly independent. "}, "run_times": ["melt and quench of 2 cells with the learned potential PET-MAD, 64 runs (164 atoms): 2,612 to 6,873 s each on 4 vCPUs (AMD EPYC, Intel Xeon).", "r²SCAN relaxation in our DFT code, 126 runs (164 atoms): 172 to 1,145 s each on 16 vCPUs (AMD EPYC, Intel Xeon).", "HSE06 single point in our DFT code, 4 runs (164 atoms): 485 to 807 s each on 16 vCPUs (AMD EPYC, Intel Xeon)."]}